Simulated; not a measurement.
{"formula": "Nb6Cu7", "space_group": "R-3m", "property": "orbital make-up of the electronic states", "method": {"name": "r²SCAN, with Löwdin's projections of the states", "program": "our DFT code", "known_error": "In our tests on 61 crystals, our DFT code and VASP agreed within 0.05 eV on a centre and 1 point on a share nine times in ten, but another choice of orbitals often changes a share by 10 to 60% of itself, and typically moves a centre by 0.1 eV, or by 0.3 for an early metal's d and 0.7 for a metal's p."}, "notes": ["Our DFT code projects the states on free atoms' orbitals, made orthogonal by Löwdin's method, and our own script averages over energy, so counts and shares are approximate.", "A shell's centre is the mean energy of the middle 80% of its filled states, over all its element's atoms, and its marks are the means around their 10% and 90% points. Its count includes its share of the bonds, so a formally empty shell has one too.", "Energies are from the Fermi level, and states are counted down to −12 eV, or −17 for Nb 4d. A shell may have gaps between its marks, so its centre is a mean and needn't be a level. Weight in a distant band can pull a mark far out, and the centre too.", "Densities of states are of both spins, and are converged to about 5%, except beside narrow peaks and in dips. Those at the Fermi level are averaged over about 0.1 eV, so beside a steep edge they take in its tail.", "The rest of the states lies in shells that aren't named, such as most elements' outer s, or in no orbital, as between the atoms. Most metals' empty p shells aren't projected on, so their neighbours' counts and shares take in part of that weight.", "The remaining notes are on the crystal's structure and ground state.", "r²SCAN can give a metal moments that are too large, or that the real one lacks, and can choose the wrong order."], "structure": {"cell": {"a": 4.943, "c": 26.608}, "sites": [["Nb", "6c", 0, 0, 0.1689], ["Nb", "6c", 0, 0, 0.3482], ["Nb", "6c", 0, 0, 0.4541], ["Cu", "3a", 0, 0, 0], ["Cu", "18h", 0.1662, 0.8338, 0.7418]], "relaxed_in": "r²SCAN", "starting_structure": "a calculated one from the Open Quantum Materials Database"}, "values": {"filled_shells": {"Nb 4d": {"electrons_per_atom": 4.4, "centre_eV": -2.0, "lower_mark_eV": -4.6, "upper_mark_eV": -0.3}, "Cu 3d": {"electrons_per_atom": 9.6, "centre_eV": -3.31, "lower_mark_eV": -4.5, "upper_mark_eV": -1.9}}, "states_at_the_fermi_level_per_eV_per_atom": 0.73, "mean_states_per_eV_per_atom_in_ranges_from_the_fermi_level": {"−1.5 to 0 eV": 0.94, "−0.3 to 0 eV": 1.0, "0 to 0.3 eV": 0.62, "0 to 1.5 eV": 0.64}, "shares_at_the_fermi_level_percent": {"Nb 4d": 64, "Cu 3d": 15, "the rest": 21}, "states_at_the_fermi_level_per_eV_per_atom_of_its_element": {"Nb 4d": 1.01, "Cu 3d": 0.2}}, "ground_state": {"method": "r²SCAN", "program": "our DFT code", "energy_above_hull_meV_per_atom": 36, "magnetic_order": "ferromagnetic"}, "notes_on_the_results": {"notes": ["Within 1.5 eV of the Fermi level the density of states, per eV and atom and averaged over about 0.1 eV, is highest (1.11) at −0.30 eV. Within 1.5 eV of the Fermi level it is lowest (0.38) at the upper end of that range."]}, "run_times": {"this_property": ["Our DFT code, r²SCAN single point with density of states (13 atoms, 9×9×9 k-mesh, 16×16×16 k-mesh for the density of states, spin-polarised): 92 s on 16 vCPUs (AMD EPYC)."]}}